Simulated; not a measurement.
{"material": "amorphous As₂₉Ge₇Te₆₄", "family": "chalcogenide glasses", "design": {"Ge": 7, "As": 29, "Sb": 0, "Si": 0, "Ga": 0, "chalcogens": {"Te": 100}}, "nominal_atomic_percent": {"As": 29, "Ge": 7, "Te": 64.0}, "method": "A learned potential (a NEP fitted to r²SCAN-D3) cooled 16 melts of about 400 atoms from 1400 K at 0.5 K/ps in LAMMPS. The melts were cooled under 0.1 GPa, which was then released. The densities and neighbours are the potential's, at 300 K, over the 16 that stayed amorphous. The mean coordination counts an atom's neighbours, which lie within 1.18 times the sum of the covalent radii. The neighbours are counted in the same way. The rest are means over small cells, which the potential quenched faster. r²SCAN-D3 in the DFT code relaxed the atoms without spin, in a cell whose volume the potential had set, and HSE06 was run on the result. A gap lies between a cell's highest filled and lowest empty levels at Γ. The gap without tail states leaves about four orbitals per hundred atoms out of each band. The formation energy is from the elements' crystals, with no correction. The quench is many orders of magnitude faster than any real melt's, and the glass has no hydrogen or pores, so a deposited film may be denser or lighter. This composition may crystallise or unmix when it is really melted. In tests r²SCAN-D3 lowered the potential's resting cells by 20 to 75 meV/atom, so the potential's structures are approximate.", "check_against_measurements": {"summary": "This method's density was compared with 44 bulk chalcogenide glasses. It was 5% low on average and 12% low at worst, and a change between any two was off by 4.4% (root mean square). Between like glasses of one series it did no better than keeping the volume of an atom constant. The error follows the composition, for a reason that is unchecked. Ge–As–Se glasses with at most 25% Ge and at least 60% Se were 6 to 10% too light and GeS₂ 12%, while selenides with 33 to 40% Ge were within 2%, glasses with Ga within about 3%, and tellurides 0 to 5% too light. The number density is the same quantity over the known mean mass, so it has the same errors. No deposited film was compared, and nor was any gap, formation energy or coordination number.", "properties": {"density": {"bar": "met", "least_change_taken_as_resolved": "13%"}, "number density": {"bar": "met", "least_change_taken_as_resolved": "13%"}}}, "density_g_per_cm3": {"mean": 5.382, "standard_error": 0.008}, "atoms_per_nm3": {"mean": 29.88, "standard_error": 0.047}, "mean_coordination": {"mean": 2.589, "standard_error": 0.009}, "formation_energy_ev_per_atom": {"mean": 0.095, "standard_error": 0.002}, "r2scan_gap_ev": {"mean": 0.485, "standard_error": 0.103}, "r2scan_gap_without_tail_states_ev": {"mean": 1.028, "standard_error": 0.025}, "hse06_gap_ev": {"mean": 0.73, "standard_error": 0.143}, "hse06_gap_without_tail_states_ev": {"mean": 1.358, "standard_error": 0.027}, "each_glass_density_g_per_cm3": [5.412, 5.348, 5.356, 5.378, 5.45, 5.428, 5.396, 5.406, 5.382, 5.348, 5.329, 5.381, 5.415, 5.382, 5.348, 5.357], "neighbours": {"As": {"As": {"number": 1.061, "distance_angstrom": 2.515}, "Ge": {"number": 0.191, "distance_angstrom": 2.5}, "Te": {"number": 1.787, "distance_angstrom": 2.676}}, "Ge": {"As": {"number": 0.79, "distance_angstrom": 2.5}, "Ge": {"number": 0.076, "distance_angstrom": 2.542}, "Te": {"number": 3.123, "distance_angstrom": 2.638}}, "Te": {"As": {"number": 0.81, "distance_angstrom": 2.676}, "Ge": {"number": 0.342, "distance_angstrom": 2.638}, "Te": {"number": 1.082, "distance_angstrom": 2.908}}}, "small_cells": {"asked": 6, "relaxed": 6, "with_hse06": 6, "whose_relaxation_ended_early": 0, "with_crystalline_order": 0}, "run_times": ["a learned potential's quench at 0.5 K/ps in LAMMPS, 4 melts to a run, 4 runs (400 atoms): 7,585 to 7,648 s each on 4 vCPUs (AMD EPYC).", "a learned potential's quench of 6 small cells in LAMMPS (83 atoms): 212 s on 4 vCPUs (AMD EPYC).", "r²SCAN-D3 relaxation, 6 runs (81 to 83 atoms): 149 to 409 s each on 16 vCPUs (AMD EPYC, Intel Xeon).", "r²SCAN-D3 single point, 6 runs (81 to 83 atoms): 20 to 64 s each on 16 vCPUs (AMD EPYC, Intel Xeon).", "HSE06 single point, 6 runs (81 to 83 atoms): 241 to 657 s each on 16 vCPUs (AMD EPYC, Intel Xeon)."]}